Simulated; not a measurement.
{"formula": "FeF2", "space_group": "P4_2/mnm", "property": "effective masses", "method": {"name": "r²SCAN+U without spin–orbit coupling or phonons, as the bare bands' conductivity masses, averaged over each edge's carriers at 300 K", "program": "The DFT code and BoltzTraP2 26.3.1"}, "notes": ["A carrier's mass is the harmonic mean over directions.", "The distance to the next band is the least at one k-point, among the states within 0.1 eV of the edge.", "The moments are held in their order, which a real crystal may have lost at 300 K. Another order, even of nearly the same energy, can halve or double a heavy mass.", "Values are capped at 50 mₑ. A heavier mass is only rough, and the interpolation's noise can make it far too light.", "These masses can depend strongly on the U, and with the same U two codes differed by a quarter in one of our tests. Real carriers in such a crystal may hop as small polarons, which are left out.", "Coordinates of k are in the reciprocal axes of the conventional cell.", "The remaining notes are on the crystal's structure and ground state.", "In our tests on five chlorides and bromides, the gap in r²SCAN with a U was up to 1.5 eV too narrow. We have tested no fluoride, whose gap may be several eV too narrow.", "r²SCAN+U can choose the wrong magnetic order, or give one to a crystal that really has none."], "caution": "Some of these results are doubtful; see the notes after them.", "structure": {"cell": {"a": 4.704, "c": 3.322}, "sites": [["Fe", "2a", 0, 0, 0], ["F", "4f", 0.3007, 0.3007, 0]], "relaxed_in": "r²SCAN+U (U = 2.5 eV on Fe)", "starting_structure": "a measured one from the Crystallography Open Database"}, "values": {"electron_mass_mₑ": 0.53, "electron_masses_by_direction_mₑ": {"in the ab plane": 0.56, "along c": 0.48}, "electron_density_of_states_mass_mₑ": 0.53, "effective_density_of_conduction_states_at_300_K_per_cm3": 9.7e+18, "conduction_bottom_at": "Γ", "distance_to_the_next_conduction_band_of_its_spin_eV": 0.65, "hole_mass_mₑ": 37, "hole_masses_by_direction_mₑ": {"in the ab plane": "over 50", "along c": 17}, "hole_density_of_states_mass_mₑ": 36, "effective_density_of_valence_states_at_300_K_per_cm3": 5.5e+21, "valence_top_at": "near k = (0.5, 0.5, 0.32)", "distance_to_the_next_valence_band_of_its_spin_eV": 1.69}, "ground_state": {"method": "r²SCAN+U", "program": "dft", "energy_above_hull_meV_per_atom": 0, "magnetic_order": "antiferromagnetic"}, "notes_on_the_results": {"notes": ["Holes, whose edge lies at a point near k = (0.5, 0.5, 0.32): 89 mₑ in the ab plane and 16.8 along c, with a harmonic mean of 36.5. Their density-of-states mass, with all bands and valleys, is 36.4 mₑ. At the edge's own wavevector, the next band of its spin lies 2.16 eV lower. Among the states within 0.1 eV of the edge, that vertical distance falls to about 1.69 eV.", "HSE06 puts the valence top at R, so the holes' masses may differ from these.", "The remaining notes are on the crystal's structure and ground state.", "Only estimates put some other structures of this formula higher, so one may still be lower. They rest partly on a stored DFT result in the DFT code's r²SCAN+U+rVV10, shifted by a fit to the scale of the DFT code's r²SCAN+U, and partly on a structure that a learned potential relaxed, and DFT didn't."], "on_the_method": {"known_error": "We have no test on magnets or on bands as narrow as its holes', whose masses depend strongly on the functional and the U, and whose real carriers often hop as small polarons."}}, "run_times": {"this_property": ["r²SCAN+U single point with band energies, 5 runs (6 atoms, 504 k-points, spin-polarised): from 23 s (bands at 1 k-point) to 39 s (bands at 128 k-points) on 4 vCPUs (Intel Xeon), summing to 2.6 min.", "r²SCAN+U single point with band energies, 2 runs (6 atoms, 504 k-points, bands at 320 k-points, spin-polarised): 10 to 13 s each on 16 vCPUs.", "BoltzTraP2, band interpolation and Boltzmann transport (6 atoms, 4 bands, 354 irreducible k-points): 39 s on 4 vCPUs (AMD EPYC).", "Together these used 19 vCPU-minutes."]}}